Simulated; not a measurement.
{"formula": "LiCoAs", "space_group": "P4/nmm", "property": "magnetic ground state among collinear orders", "method": {"name": "r²SCAN", "program": "dft", "known_error": "On metals of V to Ni other than oxides and halides in our tests, it told rightly whether a magnet has a net moment or is an antiferromagnet in 82 of 96, made strong magnets' net moments 14% too large on average, and gave moments to 13 of 22 that have no magnetic order. Its competing phases and elements may have used one too. Put on one zero, their energies agreed within 0.13 meV per atom in nine of ten, but about one magnetic run in fifty ended in another state."}, "notes": ["The moments are spins alone, and a site's is that within a sphere whose radius is about 0.4 of its atom's shortest bond.", "r²SCAN can give a metal moments that are too large, or that the real one lacks, and can choose the wrong order."], "caution": "Some of these results are doubtful; see the notes after them.", "values": {"magnetic_order": "antiferromagnetic", "kind_of_order_is_decided_in_this_method": true, "net_moment_μB_per_formula_unit": 0.0, "site_moments_μB": {"Co": [0.85, -0.85]}, "list_of_orders": [{"order": "parallel spins (0.5 μB on Co)", "energy_meV_per_magnetic_atom": 0}, {"order": "the ground state's order (spins opposed in half of the Co–Co pairs at 2.69 Å, all at 3.81 Å and all at 5.94 Å)", "energy_meV_per_magnetic_atom": 2.7}, {"order": "spins opposed in half of the Co–Co pairs at 2.69 Å, all at 3.81 Å and none at 5.94 Å", "energy_meV_per_magnetic_atom": 2.7}, {"order": "spins opposed in none of the Co–Co pairs at 2.69 Å, none at 3.81 Å and all at 5.94 Å (0.5 μB on Co)", "energy_meV_per_magnetic_atom": 2.8}]}, "structure": {"origin_choice": 2, "cell": {"a": 3.782, "c": 6.019}, "sites": [["Li", "2c", 0.25, 0.25, 0.3297], ["Co", "2a", 0.75, 0.25, 0], ["As", "2c", 0.25, 0.25, 0.7755]], "relaxed_in": "r²SCAN", "starting_structure": "a calculated one from the Materials Project"}, "ground_state": {"method": "r²SCAN", "program": "dft", "energy_above_hull_meV_per_atom": 0}, "notes_on_the_results": {"notes": ["By their coarse meshes of k-points, the list's energies can be several meV off.", "Spins are opposed in half of the Co–Co pairs at 2.67 Å and in all at 3.78 Å. The spins form alternating (111) layers, 2.4 Å apart.", "This is the lowest state found from ten collinear starts. The list's distances and energies, per Co, are from rougher runs with fewer k-points, on the structure relaxed from parallel spins. With the two compared states relaxed and with the full k-points, this state lies 9.1 meV per Co below parallel spins. The list leaves out further states, from +19.3 up.", "In its magnetic order, a distortion strains the crystal by up to 1.2%, which is averaged out in the structure that is given."]}}